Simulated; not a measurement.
{"formula": "Pt2B", "space_group": "P2_1/c", "property": "plasma frequency and Fermi velocity", "method": {"name": "r²SCAN", "program": "The DFT code and BoltzTraP2 26.3.1", "known_error": "In our tests on 28 metals, its plasma frequencies missed the measured ones by 13% in the median and were mostly too high, most of all in the magnets Fe and FeSn, at 1.7 and 2.6 times the measured."}, "notes": ["BoltzTraP2 interpolated the bands from 990 irreducible k-points. The sums over the Fermi surface are at 300 K, without spin–orbit coupling. The plasma frequency is Drude's, unscreened. All electrons are taken to have one mean free path λ, which isn't calculated. Correlations that make electrons heavier are left out."], "caution": "The crystal's structure or ground state is in some doubt; see the notes after the results.", "structure": {"cell": {"a": 5.455, "b": 5.321, "c": 5.477, "beta": 102.06}, "sites": [["Pt", "4e", 0.024, 0.2482, 0.4196], ["Pt", "4e", 0.4617, 0.7492, 0.5002], ["B", "4e", 0.2774, 0.0394, 0.7079]], "relaxed_in": "r²SCAN", "starting_structure": "a calculated one from the Alexandria database"}, "values": {"plasma_frequency_eV": 5.81, "rms_fermi_velocity_1e5_m_per_s": 8.06, "resistivity_times_mean_free_path_1e-16_ohm_m2": 12.5, "lowest_plasma_frequency_eV": 5.43, "highest_plasma_frequency_eV": 6.11, "resistivity_times_mean_free_path_along_best_axis_1e-16_ohm_m2": 11.8, "resistivity_times_mean_free_path_along_worst_axis_1e-16_ohm_m2": 13.5}, "ground_state": {"method": "r²SCAN", "program": "dft", "energy_above_hull_meV_per_atom": 30, "magnetic_order": "none"}, "notes_on_the_results": {"notes": ["The plasma frequency is 6.11 eV along b, 5.88 at 17° from [101] and 5.43 at 17° from [10−1], with a root mean square of 5.81. On their own k-mesh, these sums have 0.26 states per eV and atom at the Fermi level.", "The resistivity times λ is 11.8 × 10⁻¹⁶ Ω m² along b, 12.4 at 3° from [101] and 13.5 at 4° from [10−1], with a harmonic mean of 12.5.", "The remaining notes are on the crystal's structure and ground state.", "The crystal lies 30 meV per atom above another structure of this formula, one built by analogy with a form of Pd₂B, in space group Pnnm."]}, "run_times": {"this_property": ["r²SCAN single point with band energies, 5 runs (12 atoms, 280 k-points): from 13 s (bands at 150 k-points) to 21 s (bands at 990 k-points) on 16 vCPUs (AMD EPYC), summing to 86 s.", "BoltzTraP2, band interpolation and Boltzmann transport, 3 runs (12 atoms, 7 bands): from 11 s (150 irreducible k-points) to 15 s (387 irreducible k-points) on 4 vCPUs (AMD EPYC), summing to 37 s.", "Together these used 25 vCPU-minutes."]}}